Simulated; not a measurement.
{"formula": "Mg2Ni7P4", "space_group": "Pmn2_1", "property": "relaxed structure and formation energy", "method": {"name": "r²SCAN", "program": "dft", "known_error": "On compounds other than oxides and halides in our tests, it missed measured formation enthalpies by 0.06 eV per atom and volumes by 1.6% on average. Its competing phases and elements may have used any of our builds. Put on one zero, their energies agreed within 0.13 meV per atom in nine of ten, but about one magnetic run in fifty ended in another state."}, "notes": ["A learned potential took the relaxation's first steps, and DFT finished it. No distortion of lower symmetry was looked for, except any that an order of spins or orbitals brings, so the crystal may be unstable against one.", "The hull is built from a list of measured and predicted phases of these elements, in the same method. Most of those were relaxed by a learned potential and then loosely by DFT, which in a few left the potential's cell as it was.", "In our tests the cohesive energies of 22 transition metals missed by 0.4 eV per atom on average, and a compound carries its elements' errors in proportion.", "The states at the Fermi level are averaged over about 0.1 eV.", "A label such as Mg1 counts that element's sites, in the structure's order.", "The formation energy is relative to hcp Mg, ferromagnetic fcc Ni and black P (measured enthalpies usually start from red P or else from white P, which lies higher).", "Our list of phases has no other structure of this formula, so none was compared."], "values": {"formation_energy_eV_per_atom": -0.593, "energy_above_hull_meV_per_atom": 0, "cohesive_energy_eV_per_atom": 4.4, "band_gap_eV": 0.0, "states_at_fermi_level_per_eV_per_atom": 0.5, "unenhanced_sommerfeld_coefficient_mJ_per_K2_per_mol_of_atoms": 1.17, "density_g_per_cm3": 6.02, "volume_Å3_per_atom": 12.38, "magnetic_order": "none", "dimensions_of_bonding": 3, "is_polar": true, "nearest_neighbours_Å": {"Ni–P": 2.12, "Mg–P": 2.72, "Mg–Ni": 2.77}, "neighbours": {"Mg1": "11 Ni at 2.81 to 3.28 Å and 5 P (1 at 2.83 and 4 at 2.94 Å)", "Mg2": "6 P (2 at 2.72, 2 at 2.74 and 2 at 2.81 Å) and 4 Ni (2 at 2.77 and 2 at 2.82 Å) [MgP₆ trigonal prism]", "Ni1": "3 P (1 at 2.20 and 2 at 2.22 Å), 6 Ni (3 at 2.50, 2 at 2.66 and 1 at 2.81 Å) and 3 Mg (2 at 2.81 and 1 at 3.23 Å)", "Ni2": "3 P (1 at 2.12 and 2 at 2.27 Å), 6 Ni at 2.50 to 2.81 Å and 2 Mg at 2.91 Å", "Ni3": "4 P (1 at 2.18, 1 at 2.23 and 2 at 2.32 Å) and 4 Ni (2 at 2.50 and 2 at 2.57 Å) [NiP₄ tetrahedron, angles 99 to 114°]", "Ni4 and Ni6": "4 P at 2.20 to 2.36 Å, 5 Ni at 2.48 to 2.66 Å and 2 Mg at 2.77 to 2.84 Å [NiP₄ tetrahedron, angles 97 to 127°]", "Ni5": "3 P (1 at 2.16 and 2 at 2.25 Å), 7 Ni at 2.48 to 2.59 Å and 1 Mg at 2.83 Å", "Ni7": "4 P (2 at 2.21 and 2 at 2.38 Å), 3 Ni (1 at 2.50 and 2 at 2.63 Å) and 4 Mg (2 at 2.82 and 2 at 3.22 Å) [NiP₄ tetrahedron, angles 96 to 118°]", "P1": "6 Ni at 2.12 to 2.38 Å and 3 Mg (1 at 2.83 and 2 at 2.94 Å)", "P2 and P3": "7 Ni at 2.16 to 2.36 Å and 2 Mg at 2.72 to 2.81 Å", "P4": "5 Ni (2 at 2.21, 1 at 2.23 and 2 at 2.32 Å) and 4 Mg (2 at 2.74 and 2 at 2.94 Å)"}, "shortest_distances_of_other_pairs_Å": {"Mg–Mg": 3.54}, "lowest_mixture_of_other_formulas": [{"formula": "MgNi4P2", "space_group": "P4_2/mnm", "share_of_atoms": 0.538, "formation_energy_eV_per_atom": -0.569, "structure_is_from": "Alexandria"}, {"formula": "MgNi3P2", "space_group": "C2/m", "share_of_atoms": 0.462, "formation_energy_eV_per_atom": -0.61, "structure_is_from": "Alexandria"}], "energy_above_that_mixture_meV_per_atom": -5}, "structure": {"cell": {"a": 3.536, "b": 8.981, "c": 10.135}, "sites": [["Mg", "2a", 0, 0.049, 0], ["Mg", "2a", 0, 0.4361, 0.2113], ["Ni", "2a", 0, 0.0792, 0.6825], ["Ni", "2a", 0, 0.193, 0.424], ["Ni", "2a", 0, 0.4023, 0.9179], ["Ni", "2a", 0, 0.4453, 0.5291], ["Ni", "2a", 0, 0.7517, 0.0939], ["Ni", "2a", 0, 0.7845, 0.337], ["Ni", "2a", 0, 0.8069, 0.7325], ["P", "2a", 0, 0.0239, 0.2779], ["P", "2a", 0, 0.3209, 0.7156], ["P", "2a", 0, 0.6501, 0.9003], ["P", "2a", 0, 0.6935, 0.5392]], "relaxed_in": "r²SCAN", "before_relaxation": {"source": "a guess, made by putting other elements into another crystal's structure, and relaxing or resizing it with learned potentials", "space_group": "Pmn2_1", "cell": {"a": 3.566, "b": 8.921, "c": 10.11}, "sites": [["Mg", "2a", 0, 0.0481, 0], ["Mg", "2a", 0, 0.4331, 0.2123], ["Ni", "2a", 0, 0.081, 0.6827], ["Ni", "2a", 0, 0.1949, 0.4252], ["Ni", "2a", 0, 0.3985, 0.9238], ["Ni", "2a", 0, 0.445, 0.5304], ["Ni", "2a", 0, 0.7477, 0.0975], ["Ni", "2a", 0, 0.786, 0.3397], ["Ni", "2a", 0, 0.8088, 0.7367], ["P", "2a", 0, 0.0253, 0.2759], ["P", "2a", 0, 0.3222, 0.7194], ["P", "2a", 0, 0.6484, 0.9028], ["P", "2a", 0, 0.6953, 0.5422]]}}, "notes_on_the_results": {"notes": ["Through its 5 P, Mg1 shares edges with 3 Mg and 7 Ni, and corners with 6 Mg (Mg–P–Mg 141 to 144°) and 14 Ni. Through its 6 P, Mg2 shares faces with 2 Mg, edges with 1 Mg and 11 Ni, and corners with 2 Mg (Mg–P–Mg 144°) and 16 Ni. Through its 3 to 4 P, each Ni shares edges with 1 to 5 Mg and 3 to 5 Ni, and corners with 2 to 6 Mg and 10 to 14 Ni (Ni–P–Ni 68 to 141°).", "The relaxed crystal is itself among the listed phases, one built by analogy with a form of Ca₂Ni₇P₄.", "No lower state came from starting with parallel or opposed spins."]}, "run_times": {"relaxation_and_ground_state": ["The learned potential PET-OMat, first guess at the structure, which DFT may not use (26 atoms): 14 s on 4 vCPUs (AMD EPYC).", "r²SCAN single point, 3 runs (26 atoms): from 26 s (108 k-points, light settings) to 50 s (32 k-points, spin-polarised) on 4 vCPUs (AMD EPYC), summing to 1.8 min.", "r²SCAN single point, 9 runs: from 25 s (26 atoms, 108 k-points, spin-polarised, light settings) to 75 s (52 atoms, 54 k-points, spin-polarised, light settings) on 16 vCPUs (AMD EPYC), summing to 5.8 min.", "r²SCAN relaxation (26 atoms, 126 k-points, 6 steps): 41 s on 16 vCPUs (AMD EPYC).", "r²SCAN single point with band energies (26 atoms, 144 k-points, bands at 156 k-points): 62 s on 16 vCPUs (AMD EPYC).", "Together these used 2.1 vCPU-hours."]}}